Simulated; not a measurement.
{"formula": "Mg4NiPd3", "space_group": "R-3m", "property": "electric field gradients and quadrupole couplings", "method": {"name": "r²SCAN", "program": "our DFT code", "known_error": "In our tests on 74 crystals, 83 quadrupole couplings of various elements lay typically 10% from the measured ones, and within 25% four times in five, though small ones can be far off."}, "notes": ["The gradients are for atoms at rest. Vzz is the tensor's principal value of largest size. A coupling is the size of eQVzz/h, for the isotope's tabulated quadrupole moment Q (Stone, IAEA, INDC(NDS)-0833, 2021). A site's number counts its element's sites in the structure's order.", "The gradient at Ni is less sure than the known error says. In our repeats of gradients over 0.3 × 10²¹ V/m² that passed our other checks, our DFT code's and VASP's sizes differed by over a quarter at 17 of 48 sites of Ni and 12 of 44 of Ir, against 4% of all others."], "caution": "Some of these results are doubtful; see the notes after them.", "structure": {"cell": {"a": 4.415, "c": 21.653}, "sites": [["Mg", "6c", 0, 0, 0.1234], ["Mg", "6c", 0, 0, 0.3736], ["Ni", "3a", 0, 0, 0], ["Pd", "3b", 0, 0, 0.5], ["Pd", "6c", 0, 0, 0.2507]], "relaxed_in": "r²SCAN", "starting_structure": "a calculated one from the Alexandria database"}, "values": {"sites": {"Mg1": {"Vzz_1e21_V_per_m2": 0.11, "asymmetry": 0.0, "Vzz_axis": "along c (along its bonds to Ni and Pd)", "isotope": "25Mg", "quadrupole_coupling_size_MHz": 0.545, "highest_NQR_line_MHz": 0.164}, "Mg2": {"Vzz_1e21_V_per_m2": -0.11, "asymmetry": 0.0, "Vzz_axis": "along c (towards a neighbouring Pd)", "isotope": "25Mg", "quadrupole_coupling_size_MHz": 0.532, "highest_NQR_line_MHz": 0.16}, "Ni": {"Vzz_1e21_V_per_m2": 0.27, "asymmetry": 0.0, "isotope": "61Ni", "quadrupole_coupling_size_MHz": 1.06, "highest_NQR_line_MHz": 0.53}, "Pd1": {"Vzz_1e21_V_per_m2": -0.41, "asymmetry": 0.0, "isotope": "105Pd", "quadrupole_coupling_size_MHz": 6.6, "highest_NQR_line_MHz": 1.98}, "Pd2": {"Vzz_1e21_V_per_m2": -0.06, "asymmetry": 0.0, "isotope": "105Pd", "quadrupole_coupling_size_MHz": 0.981, "highest_NQR_line_MHz": 0.294}}}, "ground_state": {"method": "r²SCAN", "program": "our DFT code", "energy_above_hull_meV_per_atom": 30, "magnetic_order": "none"}, "notes_on_the_results": {"notes": ["The gradient at Pd1 and Pd2 is what is left of large parts that cancel. In our repeats of gradients over 0.3 × 10²¹ V/m² that passed our other checks, our DFT code's and VASP's sizes differed by over a quarter at 3 of 36 sites of Pd and 12 of 55 of Pt.", "At Ni, Pd1 and Pd2, a coarser mesh of k-points may change the gradient by up to a quarter, or by 0.04 × 10²¹ V/m² where it is small."]}, "run_times": {"this_property": ["Our DFT code, r²SCAN single point with electric field gradients, 2 runs (8 atoms): 10 s (1,728 k-points) and 17 s (4,000 k-points) on 16 vCPUs (AMD EPYC)."]}}